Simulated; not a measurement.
{"formula": "Hf3CoNi2", "space_group": "P4/mmm", "property": "magnetic ground state among collinear orders", "method": {"name": "r²SCAN", "program": "dft", "known_error": "On metals of V to Ni other than oxides and halides in our tests, it told rightly whether a magnet has a net moment or is an antiferromagnet in 82 of 96, made strong magnets' net moments 14% too large on average, and gave moments to 13 of 22 that have no magnetic order. Its competing phases and elements may have used any of our builds. Put on one zero, their energies agreed within 0.13 meV per atom in nine of ten, but about one magnetic run in fifty ended in another state."}, "notes": ["The moments are spins alone, and a site's is that within a sphere whose radius is about 0.4 of its atom's shortest bond.", "A label such as Hf2 counts that element's sites, in the structure's order.", "The values with spin–orbit coupling rest on a further run, with no atom moved and the spins started along c. All the others leave it out.", "The polarisation is averaged over about 0.1 eV.", "Moments that are too large can reverse the polarisation's sign, as they do in iron.", "r²SCAN puts the magnetic metals Cr, Fe and Co too low in energy beside many of their compounds, so one that has been made can seem unstable, most of all where that element is among its competing phases.", "In our tests r²SCAN made most magnetic metals' net moments too large, a few by over half. A weak moment can be several times too large, and even a large one may not be real."], "caution": "Some of these results are doubtful; see the notes after them.", "values": {"magnetic_order": "ferromagnetic", "kind_of_order_is_decided_in_this_method": true, "net_moment_μB_per_formula_unit": 0.79, "magnetisation_T": 0.097, "site_moments_μB": {"Hf2": -0.1, "Co": 1.45, "Ni": -0.07}, "spin_polarisation_at_fermi_level_percent": 21, "with_spin_orbit": {"sizes_of_spin_moments_μB": {"Co": 1.47}, "net_spin_moment_μB_per_formula_unit": 1.13}, "without_it_on_the_same_k_points": {"sizes_of_spin_moments_μB": {"Co": 1.47}, "net_spin_moment_μB_per_formula_unit": 1.1}, "list_of_orders": [{"order": "parallel spins", "energy_meV_per_magnetic_atom": 0}, {"order": "spins opposed in none of the Co–Co pairs at 3.15 Å, none at 4.45 Å and half at 9.57 Å", "energy_meV_per_magnetic_atom": 13.6}, {"order": "spins opposed in none of the Co–Co pairs at 3.15 Å, none at 4.45 Å and all at 9.57 Å", "energy_meV_per_magnetic_atom": 19.5}, {"order": "spins opposed in half of the Co–Co pairs at 3.15 Å, all at 4.45 Å and none at 9.57 Å", "energy_meV_per_magnetic_atom": 75}, {"order": "spins opposed in all of the Co–Co pairs at 3.15 Å, none at 4.45 Å and none at 9.57 Å", "energy_meV_per_magnetic_atom": 123}]}, "structure": {"cell": {"a": 3.15, "c": 9.563}, "sites": [["Hf", "1a", 0, 0, 0], ["Hf", "2g", 0, 0, 0.3337], ["Co", "1d", 0.5, 0.5, 0.5], ["Ni", "2h", 0.5, 0.5, 0.1695]], "relaxed_in": "r²SCAN", "starting_structure": "a calculated one from the Alexandria database"}, "ground_state": {"method": "r²SCAN", "program": "dft", "energy_above_hull_meV_per_atom": 82}, "notes_on_the_results": {"notes": ["By their coarse meshes of k-points, the list's energies can be several meV off.", "This is the lowest state found from nine collinear starts. The list's distances and energies, per Co, are from rougher runs with fewer k-points, on the structure relaxed from parallel spins. With the two compared states relaxed and with the full k-points, the best other state of short period (spins opposed in none of the pairs at 3.15 Å, none at 4.45 Å and all at 9.57 Å) lies 15.9 meV per Co higher. An order that turns over less often, as with two layers up and two down, or unevenly, as with one spin in four, lies closer to parallel spins, at +12.2 meV per Co with the full k-points, but isn't counted as the best other state. The list leaves out further states, from +81 up."]}}